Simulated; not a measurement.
{"formula": "CaLaPTe", "space_group": "R3m", "property": "refractive index and optical absorption", "method": {"name": "r²SCAN+rVV10 by independent particles, moved to HSE06's gap, without excitons, local fields, phonons or spin–orbit coupling", "program": "dft", "known_error": "In our tests on 54 crystals with direct gaps over 1.2 eV, it missed the refractive index measured below the gap by 3% on average, while Abbe numbers were about a quarter too high, and absorption near the edge was often only half the measured."}, "notes": ["r²SCAN+rVV10 misplaces the f levels of La, so the transitions from or to them are unreliable.", "The onsets share the error of HSE06's gap. In our tests on 150 semiconductors to which it gave 1 to 4 eV, HSE06 missed the measured gap by 0.3 eV on average, and was up to about 1 eV too narrow in ionic ones.", "Coordinates of k are in the reciprocal axes of the conventional cell.", "The remaining notes are on the crystal's structure and ground state.", "Without spin–orbit coupling, a narrow gap in r²SCAN+rVV10 of a compound of Sb, Te, Hg or Tl can be too wide as well as too narrow.", "With spin–orbit coupling a gap in r²SCAN+rVV10 is usually too narrow, so it needn't be nearer the real one than the gap without."], "caution": "Some of these results are doubtful; see the notes after them.", "structure": {"cell": {"a": 4.367, "c": 21.616}, "sites": [["Ca", "3a", 0, 0, 0], ["La", "3a", 0, 0, 0.4789], ["P", "3a", 0, 0, 0.7426], ["Te", "3a", 0, 0, 0.2436]], "relaxed_in": "r²SCAN+rVV10", "starting_structure": "a calculated one from the Alexandria database"}, "values": {"refractive_index_at_long_wavelengths": 2.86, "electronic_permittivity": 8.18, "refractive_index_at_589_nm": 3.7, "refractive_index_at_589_nm_by_polarisation": {"across c": 3.79, "along c": 3.51}, "birefringence_at_long_wavelengths": 0.076, "birefringence_at_589_nm": 0.283, "abbe_number": null, "onset_of_direct_absorption_at_1_per_μm_eV": 2.05, "onset_above_band_gap_eV": 0.71, "onset_of_direct_absorption_at_10_per_μm_eV": 2.23, "direct_absorption_at_589_nm_per_μm": 4.1, "efficiency_of_an_ideal_solar_cell_0.5_μm_thick_by_direct_absorption_percent": 12.6}, "ground_state": {"method": "r²SCAN+rVV10", "program": "dft", "energy_above_hull_meV_per_atom": 57, "magnetic_order": "none"}, "notes_on_the_results": {"notes": ["Every transition is moved up by 0.38 eV, which makes the least direct gap 2.05 eV, as in HSE06. The band gap in HSE06 is 1.35 eV, and without phonons nothing is absorbed between the two.", "The transition across r²SCAN+rVV10's least direct gap, at the zone-boundary point k = (0, 0.5, 1), is allowed: its Kane energy 2|p|²/m is 1.32 eV, as a mean over polarisations (2.0 across c and 0.00 along c).", "The polarisations' onsets lie close together: their spread, from where one reaches 1 per μm to where all do, is 0.07 eV.", "Up to 9 eV, the mean ε₂, smoothed by 0.1 eV, has peaks of 9.4 at 3.0 eV, 9.6 at 4.3 eV and 9.0 at 5.5 eV.", "Light of 589 nm lies above the direct gap, so the index there is the real part of a complex one, which we haven't tested and which can change fast with the wavelength. The mean index rises by 0.2792 from 656 to 486 nm, for an Abbe number of 9.7, which doesn't count, since the crystal absorbs at or near those wavelengths.", "Sunlight (AM1.5G) offers 34.8 mA/cm² above the band gap of 1.35 eV, of which a film 500 nm thick on a mirror, with no reflection at its front, absorbs 13.3 by direct transitions. With only the radiative loss of a perfect absorber with that gap, a film's efficiency would be 12.6%. With so indirect a gap a real film also absorbs with a phonon's help, as silicon does, and could be far more efficient.", "Spin–orbit coupling, which is left out, narrows the least direct gap by 0.06 eV, and may move the onsets by as much."]}, "run_times": {"this_property": ["HSE06 single point (4 atoms, 108 k-points): 6 s on 16 vCPUs (AMD EPYC).", "r²SCAN+rVV10 single point with independent-particle optics (4 atoms, 196 k-points, 60 bands, k·p interpolation between the k-points): 22 s on 4 vCPUs (AMD EPYC).", "r²SCAN+rVV10 single point with independent-particle optics (4 atoms, 196 k-points, 1 k-point for the optics, 26 empty bands): 15 s on 4 vCPUs (AMD EPYC).", "Together these used 4.1 vCPU-minutes."]}}